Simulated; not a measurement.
{"formula": "Ti3Fe2Ga", "space_group": "P4/mmm", "property": "magnetic ground state among collinear orders", "method": {"name": "r²SCAN", "program": "dft", "known_error": "On metals of V to Ni other than oxides and halides in our tests, it told rightly whether a magnet has a net moment or is an antiferromagnet in 82 of 96, made strong magnets' net moments 14% too large on average, and gave moments to 13 of 22 that have no magnetic order. Its competing phases and elements may have used any of our builds. Put on one zero, their energies agreed within 0.13 meV per atom in nine of ten, but about one magnetic run in fifty ended in another state."}, "notes": ["The moments are spins alone, and a site's is that within a sphere whose radius is about 0.4 of its atom's shortest bond.", "A label such as Ti1 counts that element's sites, in the structure's order.", "r²SCAN puts the magnetic metals Cr, Fe and Co too low in energy beside many of their compounds, so one that has been made can seem unstable, most of all where that element is among its competing phases.", "Plain r²SCAN's moments in the antiferromagnetic metals that we tested were about right where the measured ones are large, but 1 to 2 μB too high where those are about 2 μB or less. Plain r²SCAN also gives moments, small or large, to many metals that have no magnetic order."], "caution": "Some of these results are doubtful; see the notes after them.", "structure": {"cell": {"a": 3.062, "c": 9.076}, "sites": [["Ti", "1a", 0, 0, 0], ["Ti", "2g", 0, 0, 0.3174], ["Fe", "2h", 0.5, 0.5, 0.1686], ["Ga", "1d", 0.5, 0.5, 0.5]], "relaxed_in": "r²SCAN", "starting_structure": "a calculated one from the Alexandria database"}, "values": {"magnetic_order": "antiferromagnetic", "kind_of_order_is_decided_in_this_method": false, "net_moment_μB_per_formula_unit": 0.0, "site_moments_μB": {"Ti1": [0.79, -0.79], "Ti2": [0.56, -0.56], "Fe": [1.8, -1.8]}, "list_of_orders": [{"order": "the ground state's order (spins opposed in all of the Fe–Ti1 pairs at 2.65 Å, none of the Fe–Fe pairs at 3.06 Å and all at 6.02 Å)", "energy_meV_per_magnetic_atom": 0.0}, {"order": "spins opposed in all of the Fe–Ti1 pairs at 2.65 Å, none of the Fe–Fe pairs at 3.06 Å and none at 6.02 Å", "energy_meV_per_magnetic_atom": 0}, {"order": "spins opposed in 1/5 of the Fe–Fe pairs at 3.06 Å and all at 6.02 Å (no moment on Ti)", "energy_meV_per_magnetic_atom": 55}]}, "ground_state": {"method": "r²SCAN", "program": "dft", "energy_above_hull_meV_per_atom": 24}, "notes_on_the_results": {"notes": ["By their coarse meshes of k-points, the list's energies can be several meV off.", "The magnetic order is undecided, since the lowest states are too close to rank with confidence. One of them has a net moment of 0.9 μB per formula unit, and the values are for another. Spins are parallel out to 5.30 Å, and opposed in all of the Fe–Fe pairs at 6.02 Å and in none at 6.12 Å. The spins form (001) layers 3.1 to 6.0 Å apart, two up and two down.", "This is the lowest state found from 19 collinear starts. The list's distances and energies, per Fe, are from rougher runs with fewer k-points, on the structure relaxed from parallel spins. With the two compared states relaxed and with the full k-points, this state lies 1.7 meV per Fe below the state that parallel spins led to. Some spins of a parallel start turned over by themselves, so there is no relaxed parallel state to compare with. The list leaves out further states, from +106 up."]}}